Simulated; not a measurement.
{"subject": "A step of wet etching: the Ge–Si bond of GeH(SiH₃)₂–SiH₃, attacked in water by HF₂⁻ with NH₄⁺, with 3 further water molecules", "context": "The cluster is a free molecule that stands for one site of SiGe, with no lattice to hold it. The etchant is met in buffered HF. Clusters and etchants are crossed systematically, so this needn't be a workable etch, and one step's rate isn't a film's etch rate.", "cluster_smiles": "[SiH3][GeH:1]([SiH3])[SiH3:2]", "etchant_smiles": "[F-:3].F.[NH4+]", "numbered_atoms": "1 is the centre, 2 leaves it, and 3 or an atom like it attacks. Protons on N, O, S and halogens are free to move, so the names are of the starting forms.", "total_charge": 0, "method": {"search": "A learned potential (OrbMol-v2), with a correction for the solvent that we fitted to DFT, searched at random for the complexes, intermediates and saddles, with protons passing directly or by way of the other molecules. It kept only paths on which the named etchant breaks the named bond, though a water may bind the centre too, and which leave the cluster's other bonds whole. So an attack by another of the molecules, on another bond or on a capping group may be faster. Most of that search ran on a quicker network that we taught to copy the potential, which then refined the lowest. All structures are closed shells, so no path by way of radicals, or of the solid's own electrons and holes, was searched.", "structures_and_vibrations": "B3LYP-D4 in PySCF, in a C-PCM continuum of water with SMD's radii (but at least 2 Å for metals), then converged the lowest candidates, followed each saddle downhill to both its ends by relaxations in short steps, and gave the vibrations, by differences of its forces. Its basis is def2-SVP on H to F, and def2-TZVP on heavier atoms without the main groups' f functions, with diffuse functions on N, chalcogens and halogens. Every structure, vibration and energy here is from DFT or beyond. ", "energies": "Final energies are single points by PySCF, in the def2-TZVPD basis with density fitting, in SMD's continuum of water at 25 °C, with SMD18's radii for Br and I and at least 2 Å for each metal. Elements past Kr have def2's scalar-relativistic core potentials, and there is no other relativity, no spin–orbit coupling and no counterpoise correction. The second continuum is C-PCM, with 1.2 times the van der Waals radii (1.32 Å for H, and at least 2.4 Å for metals) and no surface tensions. The values in a vacuum are on the same structures. There most ions with two or more negative charges don't bind their last electrons, which only the basis holds in. CCSD(T) is a composite estimate of its basis limit in a vacuum, with ωB97M-V's solvation energy added: Hartree–Fock in quadruple zeta, MP2's correlation extrapolated from triple and quadruple zeta (both by PySCF), and Psi4's DLPNO-CCSD(T) less its local MP2 in triple zeta, with its normal cut-offs, but for a tight one on pairs and looser ones on triples. The bases are jun-cc-pV(n+d)Z for H, B to F and Al to Cl, cc-pwCVnZ for the d block, and aug-cc-pwCVnZ less its highest diffuse shell for the heavier p block, with core potentials from Cu on. The d block's outer cores and the heavier p block's d shells are correlated, and other cores are frozen. On 14 small reactions of ours, the local approximation was 0.014 eV (0.6% of their mean size) from canonical CCSD(T) on average, and at most 0.04 eV (3%), and bound every complex a little too weakly.", "charges_and_bond_orders": "Charges, Wiberg's bond orders (both in intrinsic atomic orbitals) and frontier levels are ωB97M-V's in SMD. Atoms are numbered by their lines in that point's own structure, and angles are in degrees.", "free_energies": "A free energy adds to each method's energy the zero-point and thermal terms of a rigid rotor and harmonic oscillator, with Grimme's free-rotor entropy for soft modes, at 1 mol/L. Each state is the lowest arrangement that was found for it, with no symmetry number or entropy of conformers, so values are for one bond. Changes of conformer and of hydrogen bonds, the moves of protons away from an intermediate's centre or within the reactants' and products' complexes, and a metal's uptake of water are all taken to be fast.", "barriers_and_rates": "The barrier is the largest rise in free energy along the path, from the separate reactants, their complex, or any intermediate that is reached before that rise's top. B3LYP-D4, with estimated thermal terms, judges which minima off the path are so reached. But where such a minimum seemed deep enough to raise the barrier, and its way in lay within about 30 kJ/mol of that top, ωB97M-V at 25 °C settles it for all methods. Every method's barrier is along the path that is lowest by ωB97M-V, which needn't be its own lowest. Rates are Eyring's, with no tunnelling or recrossing. The continuum is that of pure water at 25 °C at every temperature, which is a rough stand-in for a hot or concentrated bath, and its own entropy is counted in the energy. Bringing molecules together costs a gas's entropy here, so a barrier from the separate reactants probably grows too fast with temperature, by roughly 15 kJ/mol in 100 K, and these rates give no reliable activation energy."}, "known_errors": "These calculations missed their check against measurements, in every method. On 31 measured rates of molecules in water, ωB97M-V's barriers are 13 kJ/mol (17%) off on average, which is over a hundredfold in rate. It orders 49 of 53 clearly different pairs of molecules' rates rightly, but its differences are about as far off as the measured ones are large. Against 19 etch rates of Si, Ge and their compounds, each taken as one site's barrier, it's 27 kJ/mol (30%) off, and orders only 16 of 21 clear pairs rightly, so it doesn't predict selectivities. Its 22 activation energies are 30 kJ/mol (51%) too low on average. No molecule tested an oxidation, fluoride's attack on Si, or any bond of Si or Ge but Si–O, and nothing tested HfO₂, ZrO₂, a low-k film or any III–V compound but AlN. For bonds of Ge, ωB97M-V rightly makes SiGe slower than Si in TMAH, but with a barrier 40 kJ/mol (46%) too high. That of Ge in H₂O₂ is 57 (83%) too high, which wrongly makes it slower than Si there, though it really etches far faster. In our own tests, three new searches in place of the one, with an earlier and less thorough way of following them up, moved 102 barriers by 4 kJ/mol (6%) on average, 13 of them by over 10, and by at most 26. Converging and vibrating the structures again in a triple-zeta basis on every atom moved 21 smaller cases' barriers by 1.2 kJ/mol (1.4%) on average, and by at most 4. The forces leave out the grid's response. Adding it, on a finer grid, moved 34 structures' free energies by 0.3 kJ/mol on average (0.4% of a typical barrier), and by at most 3.", "separate_reactants": {"about": "The zero of every level is the cluster alone at 1 mol/L, and the etchant together with its waters at 1 mol/L, each in the continuum. That leaves out the coming together of HF₂⁻ and NH₄⁺ from a dilute bath, whose free energy is +11 kJ/mol by ωB97M-V at 1 mol/L, from three waters round each.", "cluster": {"centre": "Ge2", "centre's_charge": -0.13, "centre's_neighbours": [{"atoms": "Ge2–Si4", "group": "SiH₃, which leaves", "length_ang": 2.391, "bond_order": 0.99, "charge": 0.45}, {"atoms": "Ge2–Si1", "group": "SiH₃", "length_ang": 2.391, "bond_order": 0.99, "charge": 0.45, "angle_from_the_leaving_atom": 110}, {"atoms": "Ge2–Si3", "group": "SiH₃", "length_ang": 2.391, "bond_order": 0.99, "charge": 0.45, "angle_from_the_leaving_atom": 110}, {"atoms": "Ge2–H8", "group": "H", "length_ang": 1.547, "bond_order": 0.97, "charge": -0.05, "angle_from_the_leaving_atom": 108}], "highest_filled_eV": -9.609, "lowest_empty_eV": 1.008}, "etchant_with_its_waters": {"molecules": "HF₂⁻ + NH₄⁺ + 3 H₂O", "highest_filled_eV": -11.541}}, "mechanism": "direct: no adduct of the new group was found to lie on the path", "lowest_path_found": [{"point": "the reactants' complex", "molecules": "GeSi₃H₁₀ + HF₂⁻ + NH₄⁺ + 3 H₂O", "free_energy_at_25_C_kJ_per_mol": {"ωB97M-V": 25.9, "PBE0-D3(BJ)": 25.4, "r²SCAN-D4": 26.4, "LC-ωPBE-D3(BJ)": 23.0, "ωB97M-V in C-PCM": 37.9}, "energy_without_thermal_terms_by_ωB97M-V_kJ_per_mol": -29.1, "centre": "Ge2", "centre's_charge": -0.13, "centre's_neighbours": [{"atoms": "Ge2–Si4", "group": "SiH₃, which leaves", "length_ang": 2.39, "bond_order": 0.99, "charge": 0.45}, {"atoms": "Ge2–Si1", "group": "SiH₃", "length_ang": 2.391, "bond_order": 0.99, "charge": 0.44, "angle_from_the_leaving_atom": 110}, {"atoms": "Ge2–Si3", "group": "SiH₃", "length_ang": 2.391, "bond_order": 0.99, "charge": 0.44, "angle_from_the_leaving_atom": 111}, {"atoms": "Ge2–H14", "group": "H", "length_ang": 1.539, "bond_order": 0.96, "charge": -0.06, "angle_from_the_leaving_atom": 108}]}, {"point": "saddle 1", "what": "Between the two ends of its descents, Ge2–F5 forms, Ge2–Si4 breaks and H21 moves from F6 to Si4.", "unstable_mode_per_cm": "508i", "that_mode_mostly_changes": ["F6–H21", "Si4–H21"], "free_energy_at_25_C_kJ_per_mol": {"ωB97M-V": 175.0, "PBE0-D3(BJ)": 180.0, "r²SCAN-D4": 173.2, "LC-ωPBE-D3(BJ)": 186.0, "ωB97M-V in C-PCM": 182.1}, "energy_without_thermal_terms_by_ωB97M-V_kJ_per_mol": 131.2, "centre": "Ge2", "centre's_charge": 0.43, "centre's_neighbours": [{"atoms": "Ge2–Si4", "group": "SiH₃, which leaves", "length_ang": 3.314, "bond_order": 0.15, "charge": -0.01}, {"atoms": "Ge2–Si1", "group": "SiH₃", "length_ang": 2.402, "bond_order": 0.97, "charge": 0.44, "angle_from_the_leaving_atom": 81}, {"atoms": "Ge2–Si3", "group": "SiH₃", "length_ang": 2.405, "bond_order": 0.96, "charge": 0.45, "angle_from_the_leaving_atom": 78}, {"atoms": "Ge2–F5", "group": "F", "length_ang": 1.911, "bond_order": 0.46, "charge": -0.59, "hydrogen_bonds_accepted": 2, "angle_from_the_leaving_atom": 175}, {"atoms": "Ge2–H14", "group": "H", "length_ang": 1.532, "bond_order": 0.95, "charge": -0.06, "angle_from_the_leaving_atom": 89}], "other_changing_bonds": [{"atoms": "Si4–H21", "length_ang": 1.882, "bond_order": 0.48}, {"atoms": "F6–H21", "length_ang": 1.136, "bond_order": 0.4}]}, {"point": "the products' complex", "molecules": "GeSi₂H₇F₂⁻ + SiH₄ + NH₄⁺ + 3 H₂O", "free_energy_at_25_C_kJ_per_mol": {"ωB97M-V": 21.5, "PBE0-D3(BJ)": 47.3, "r²SCAN-D4": 35.6, "LC-ωPBE-D3(BJ)": 31.6, "ωB97M-V in C-PCM": 33.4}, "energy_without_thermal_terms_by_ωB97M-V_kJ_per_mol": -23.5, "centre": "Ge2", "centre's_charge": 0.55, "centre's_neighbours": [{"atoms": "Ge2–Si4", "group": "SiH₄, which leaves", "length_ang": 4.593, "bond_order": 0, "charge": 0.57}, {"atoms": "Ge2–Si1", "group": "SiH₃", "length_ang": 2.392, "bond_order": 0.97, "charge": 0.42}, {"atoms": "Ge2–Si3", "group": "SiH₃", "length_ang": 2.39, "bond_order": 0.97, "charge": 0.42}, {"atoms": "Ge2–F5", "group": "F", "length_ang": 1.883, "bond_order": 0.48, "charge": -0.66, "hydrogen_bonds_accepted": 0}, {"atoms": "Ge2–F6", "group": "F", "length_ang": 2.368, "bond_order": 0.16, "charge": -0.64, "hydrogen_bonds_accepted": 3}, {"atoms": "Ge2–H14", "group": "H", "length_ang": 1.539, "bond_order": 0.94, "charge": -0.09}], "imaginary_modes_counted_as_real_per_cm": ["47i", "17i"]}], "barrier": {"at_25_C_kJ_per_mol": {"ωB97M-V": 175.0, "PBE0-D3(BJ)": 180.0, "r²SCAN-D4": 173.2, "LC-ωPBE-D3(BJ)": 186.0, "ωB97M-V in C-PCM": 182.1}, "range_over_the_methods_kJ_per_mol": 12.8, "that_range_as_percent_of_ωB97M-V's_barrier": 7, "by_ωB97M-V_it_runs": "from the separate reactants to saddle 1", "its_parts_by_ωB97M-V_kJ_per_mol": {"energy_in_a_vacuum": 154.5, "the_continuum": -23.3, "zero_point_energy": -6.5, "thermal_enthalpy": 3.4, "minus_T_times_entropy": 46.8}, "the_same_rise_by_the_structures'_B3LYP-D4_kJ_per_mol": 183.9}, "rates": [{"celsius": 25, "barrier_by_ωB97M-V_kJ_per_mol": 175.0, "log10_of_the_rate_per_second_with_1_mol_per_L_of_etchant_with_its_parts_together": {"ωB97M-V": -17.9, "PBE0-D3(BJ)": -18.7, "r²SCAN-D4": -17.6, "LC-ωPBE-D3(BJ)": -19.8, "ωB97M-V in C-PCM": -19.1}}, {"celsius": 80, "barrier_by_ωB97M-V_kJ_per_mol": 183.8, "log10_of_the_rate_per_second_with_1_mol_per_L_of_etchant_with_its_parts_together": {"ωB97M-V": -14.3, "PBE0-D3(BJ)": -15.1, "r²SCAN-D4": -14.1, "LC-ωPBE-D3(BJ)": -16.0, "ωB97M-V in C-PCM": -15.4}}], "net_reaction": {"about": "That bond's reaction with the neutral reagent, between separate molecules in the continuum with no explicit water, each at 1 mol/L but for water, which is pure. Against eight measured equilibria, ωB97M-V's net reactions are 28 kJ/mol (109%) too favourable for the four in which HF replaces a borate's OH, and 6 (47%) off on average for the rest. Against the NBS tables (Wagman et al., J. Phys. Chem. Ref. Data 11, Suppl. 2, 1982), ωB97M-V in SMD hydrates a lone HF 14 kJ/mol (43%) too weakly, and a water 4 kJ/mol (16%) too strongly, which by itself makes the side with HF too high.", "smiles": "F + [SiH3][GeH]([SiH3])[SiH3] >> [F][GeH]([SiH3])[SiH3] + [SiH4]", "free_energy_at_25_C_kJ_per_mol": {"ωB97M-V": -25.9, "PBE0-D3(BJ)": -7.2, "r²SCAN-D4": -21.2, "LC-ωPBE-D3(BJ)": -14.5, "CCSD(T)": -12.6, "ωB97M-V in C-PCM": -24.1}, "energy_without_thermal_terms_by_ωB97M-V_kJ_per_mol": -15.8}, "other_saddles_or_held_points": {"about": "These are the structures' own B3LYP-D4 energies, with no thermal terms, above the reactants' complex. None is on the paths above.", "list": [{"between": ["the products' complex", "an intermediate with the bond broken and a new group on the centre"], "is_a_saddle": true, "energy_kJ_per_mol": 166.6, "changing_bonds_ang": ["Si–H 1.94", "F–H 1.12", "O–H 1.23", "O–H 1.16"]}, {"between": ["the reactants' complex", "an intermediate with the bond broken and a new group on the centre"], "is_a_saddle": true, "energy_kJ_per_mol": 171.2, "changing_bonds_ang": ["Ge–Si 3.44", "Ge–F 1.88", "F–H 1.34", "O–H 1.07"]}]}, "starts_in_the_search": 9115, "series": ["Ge–SiH₃, with H or SiH₃ on the centre, in which what changes is the number of SiH₃ groups on the centre", "GeH–SiH₃, with SiH₃ or GeH₃ on the centre, in which what changes is the number of GeH₃ groups on the centre", "MH with three M′H₃ groups, one of which leaves, in which what changes is the elements M and M′", "GeH(SiH₃)₂–SiH₃ with each etchant"], "structures_ang": {"the separate cluster": ["Si 1.517 1.681 0.146", "Ge -0.335 0.299 -0.470", "Si 0.434 -1.801 -1.315", "Si -1.781 -0.033 1.405", "H 1.044 3.000 0.644", "H 2.298 1.022 1.225", "H 2.415 1.908 -1.017", "H -1.134 1.016 -1.584", "H 1.203 -2.516 -0.263", "H -0.711 -2.656 -1.726", "H 1.320 -1.600 -2.492", "H -2.950 -0.870 1.029", "H -2.279 1.270 1.921", "H -1.041 -0.719 2.496"], "the reactants' complex": ["Si 0.771 -1.747 -2.081", "Ge 0.626 0.489 -1.246", "Si 2.818 1.380 -0.902", "Si -0.624 1.853 -2.759", "F -2.875 1.408 0.935", "F -1.621 0.770 2.763", "N -1.172 -1.752 1.741", "O 1.041 1.021 2.845", "O -2.853 -0.960 -0.458", "O 1.661 -1.492 1.907", "H 1.499 -2.621 -1.123", "H -0.582 -2.317 -2.307", "H 1.505 -1.752 -3.373", "H -0.106 0.482 0.108", "H 2.746 2.715 -0.250", "H 3.615 0.475 -0.033", "H 3.525 1.527 -2.202", "H -1.990 1.298 -2.949", "H 0.051 1.904 -4.082", "H -0.748 3.241 -2.240", "H -2.293 1.139 1.783", "H -1.519 -2.583 2.230", "H -1.644 -1.659 0.820", "H -1.393 -0.891 2.285", "H -0.135 -1.804 1.640", "H 1.308 1.765 2.285", "H 0.054 1.001 2.794", "H -2.511 -0.832 -1.356", "H -2.901 -0.058 -0.074", "H 1.547 -0.553 2.196", "H 2.199 -1.447 1.102"], "saddle 1": ["Si 0.912 -0.074 1.461", "Ge 0.497 0.791 -0.741", "Si 1.104 3.054 -1.281", "Si 3.801 0.587 -0.889", "F -1.390 1.049 -0.590", "F 2.377 -1.975 -1.476", "N -2.395 -1.651 -0.496", "O 0.083 -3.014 -0.486", "O -3.380 -1.227 2.121", "O -2.697 1.419 1.787", "H -0.375 -0.561 2.017", "H 1.410 1.042 2.303", "H 1.900 -1.175 1.463", "H 0.422 -0.182 -1.922", "H 2.182 3.537 -0.387", "H -0.110 3.885 -1.073", "H 1.534 3.158 -2.697", "H 5.169 -0.046 -0.945", "H 3.828 1.270 0.453", "H 3.947 1.739 -1.846", "H 2.734 -0.920 -1.248", "H -2.219 -0.675 -0.779", "H -1.484 -2.167 -0.491", "H -2.809 -1.632 0.465", "H -3.045 -2.094 -1.152", "H 0.911 -2.611 -0.837", "H 0.328 -3.381 0.377", "H -4.339 -1.321 2.227", "H -3.218 -0.252 2.074", "H -3.430 2.043 1.673", "H -2.252 1.382 0.914"], "the products' complex": ["Si 1.406 1.110 1.453", "Ge 0.958 -1.234 1.612", "Si 0.790 -2.613 -0.333", "Si 3.248 0.183 -2.109", "F 2.613 -1.826 2.286", "F -1.141 -0.519 0.781", "N -1.236 0.774 -1.556", "O -2.461 1.503 1.870", "O -2.060 3.162 -0.280", "O -3.071 -2.344 0.812", "H 1.128 1.596 0.079", "H 2.830 1.388 1.772", "H 0.548 1.860 2.406", "H 0.106 -1.670 2.817", "H 2.030 -3.409 -0.527", "H 0.575 -1.774 -1.538", "H -0.358 -3.547 -0.194", "H 3.778 -0.796 -3.089", "H 4.157 1.353 -2.029", "H 1.901 0.631 -2.535", "H 3.159 -0.459 -0.775", "H -1.933 0.405 -2.212", "H -1.508 1.736 -1.247", "H -1.187 0.170 -0.696", "H -0.321 0.800 -2.018", "H -1.996 0.703 1.516", "H -3.389 1.239 1.958", "H -1.337 3.771 -0.066", "H -2.224 2.653 0.554", "H -2.337 -1.683 0.798", "H -2.665 -3.163 0.492"]}, "run_times": ["search by a learned potential (OrbMol-v2) plus a model of solvation (31 atoms): 893 s on 32 vCPUs (AMD EPYC).", "convergence of saddles, with the descents to their ends, by B3LYP-D4 in C-PCM water, in PySCF, 3 runs (31 atoms): 1,040 to 2,549 s each on 16 vCPUs (AMD EPYC, Intel Xeon).", "relaxation of the lowest candidates by B3LYP-D4 in C-PCM water, in PySCF, 2 runs (31 atoms): 563 to 580 s each on 16 vCPUs (AMD EPYC, Intel Xeon).", "vibrations by B3LYP-D4 in C-PCM water, in PySCF, 3 runs (31 atoms): 783 to 978 s each on 32 vCPUs (AMD EPYC, Intel Xeon).", "def2-TZVPD single points in PySCF, in four functionals in SMD water, and in ωB97M-V also in C-PCM and a vacuum, 6 runs (31 atoms): 566 to 915 s each on 8 vCPUs (AMD EPYC, Intel Xeon).", "search by a learned potential (OrbMol-v2) plus a model of solvation, 3 runs (11 to 17 atoms): 16 to 483 s each on 16 vCPUs (AMD EPYC).", "relaxation of the lowest candidates by B3LYP-D4 in C-PCM water, in PySCF, 5 runs (2 to 17 atoms): 12 to 150 s each on 4 vCPUs (AMD EPYC).", "vibrations by B3LYP-D4 in C-PCM water, in PySCF, 2 runs (14 to 17 atoms): 105 to 161 s each on 16 vCPUs (AMD EPYC).", "search by a learned potential (OrbMol-v2) plus a model of solvation, 2 runs (2 to 5 atoms): 11 to 16 s each on 4 vCPUs (AMD EPYC).", "vibrations by B3LYP-D4 in C-PCM water, in PySCF, 3 runs (2 to 11 atoms): 7 to 193 s each on 4 vCPUs (AMD EPYC).", "def2-TZVPD single points in PySCF, in four functionals in SMD water, and in ωB97M-V also in C-PCM and a vacuum, 5 runs (2 to 17 atoms): 11 to 171 s each on 4 vCPUs (AMD EPYC)."]}